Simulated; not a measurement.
{"material": "In(101) on AlN(11−20) (wurtzite structure)", "family": "metal films on covalent crystals", "design": {"metal": "In(101)", "substrate": "AlN(11-20)"}, "interface": "In(101) on AlN(11−20) (wurtzite structure)", "metal_structure": "body-centred tetragonal", "model": "A clean film on a clean face, at 0 K. It is strained to a common cell with at least six of its atoms to a layer, and never to a smaller one or a multiple of that, even where the two lattices match, so it usually meets the face at many different sites. The work of adhesion is the work to part them, or twice the metal's surface energy if that is less. The contact angle follows from it by the Young–Dupré equation.", "method": "r²SCAN+rVV10 with PAW at 450 eV, in the DFT code. The learned potential PET-MAD searched for the face's reconstruction and the film's placing, and DFT relaxed the lowest that it found, with the ceramic's lower half held and the film's outer layers rigid. There is no dipole correction. Each material's crystal and surface energy, and an insulator's band edges, were calculated once beforehand, and aren't among this design's timed runs.", "check_against_measurements": {"summary": "This method failed its check. The work of adhesion was compared with published wetting, mostly read at second hand. Nearly all is of liquid drops, whose works were divided by 0.78, the median ratio of the liquids' measured tensions to the calculated surface energies. On 27 pairs, changes were 0.65 J/m² off, where 0.45 was allowed and predicting none gives 0.61, and the values were 0.7 J/m² too high on average, perhaps because the measured faces were oxidised. Changes of metal on one crystal were 0.44 off, against 0.70, and changes of crystal 0.92, against 0.36. The angle was not scored, and the height and the barrier are unchecked. Only six of the listed crystals were compared, and no film of Sb, Bi or a compound.", "properties": {}}, "known_limit": "The work to part is the strained film's, while the metal's surface energy is the unstrained one. The contact angle, the cap on the work of adhesion and any interface energy therefore mix the two, and may be biased where the strain changes the film's area by over 5%, as it does in this cell. The size of that bias wasn't calculated.", "work_of_adhesion_J_per_m2": 1.03, "work_to_part_J_per_m2": 1.05, "work_to_part_before_sides_relax_J_per_m2": 1.49, "work_to_part_by_PET_MAD_J_per_m2": 0.77, "given_back_as_sides_relax_J_per_m2": {"film": 0.21, "ceramic": 0.23}, "contact_angle_degrees": 0, "metal_surface_energy_J_per_m2": 0.52, "ceramic_surface_energy_mean_of_both_faces_J_per_m2": 2.71, "first_layer_above_highest_ceramic_atom_angstrom": 2.38, "first_layer_to_nearest_ceramic_atom": {"In–Al": {"least_angstrom": 2.84, "mean_angstrom": 2.99, "film_atoms": 6, "film_atoms_near_the_least": 5, "near_means_within_angstrom": 0.35}, "In–N": {"least_angstrom": 2.3, "mean_angstrom": 2.74, "film_atoms": 6, "film_atoms_near_the_least": 4, "near_means_within_angstrom": 0.35}}, "in_the_top_angstrom_of_a_cell_of_the_bare_face": "2 N and 2 Al", "area_angstrom2": 53.5, "film_principal_strains": [-0.0021, -0.0602], "angle_as_laid_between_film_shortest_in_plane_bond_and_face_shortest_repeat_degrees": 58.3, "k_mesh": [5, 3, 1], "electron_barrier_with_HSE06_edges_eV": 2.62, "ceramic_HSE06_gap_on_its_mesh_eV": 5.63, "barrier_range_over_the_middle_atoms_eV": 0.12, "barrier_definition": "The bulk's HSE06 conduction edge, lined up on the electrostatic potential at the slab's middle atoms, less the slab's r²SCAN+rVV10 Fermi level. The range is the span of those atoms' line-ups. That span is between single sites of a thin, relaxed slab, and isn't the mean's error. In 173 test designs the innermost atoms alone moved the mean by at most about 0.25 eV.", "bulk_HSE06_and_r2SCAN_edges_seconds_on_16_CPUs": 20, "structure_relaxed_by_PET_MAD": {"cell_angstrom": [[-5.374, 0.0, 0.0], [0.0, -9.945, 0.0], [0.0, 0.0, 29.931]], "elements": ["Al", "Al", "Al", "Al", "N", "N", "N", "N", "Al", "Al", "N", "N", "Al", "Al", "N", "N", "Al", "Al", "N", "N", "Al", "Al", "N", "N", "Al", "Al", "Al", "Al", "N", "N", "N", "N", "Al", "Al", "Al", "Al", "N", "N", "N", "N", "Al", "Al", "N", "N", "Al", "Al", "N", "N", "In", "In", "In", "In", "In", "In", "In", "In", "In", "In", "In", "In", "In", "In", "In", "In", "In", "In", "In", "In", "In", "In", "In", "In"], "positions_angstrom": [[-0.736, -5.057, 5.665], [-0.736, -0.084, 5.665], [-4.64, -2.571, 5.665], [-4.64, -7.544, 5.665], [-0.895, -1.849, 5.5], [-0.895, -6.821, 5.5], [-4.481, -4.335, 5.5], [-4.481, -9.308, 5.5], [-3.575, -4.956, 6.987], [-3.575, -9.928, 6.987], [-3.582, -1.881, 7.018], [-3.582, -6.853, 7.018], [-1.8, -2.469, 6.987], [-1.8, -7.442, 6.987], [-1.794, -4.367, 7.019], [-1.794, -9.339, 7.019], [-0.896, -4.969, 8.59], [-0.896, -9.942, 8.59], [-0.896, -1.894, 8.59], [-0.896, -6.867, 8.59], [-4.479, -2.483, 8.59], [-4.479, -7.456, 8.59], [-4.479, -4.38, 8.59], [-4.479, -9.353, 8.59], [-3.583, -4.969, 10.134], [-3.581, -9.947, 10.121], [-1.79, -2.494, 10.12], [-1.796, -7.451, 10.129], [-3.579, -1.902, 10.15], [-3.586, -6.862, 10.145], [-1.787, -4.388, 10.161], [-1.796, -9.348, 10.14], [-0.896, -4.976, 11.727], [-0.897, -9.944, 11.674], [-4.475, -2.496, 11.696], [-4.484, -7.46, 11.686], [-0.873, -1.885, 11.689], [-0.891, -6.867, 11.724], [-4.488, -4.384, 11.735], [-4.496, -9.348, 11.686], [-3.531, -5.03, 13.192], [-3.566, -0.025, 13.165], [-3.547, -1.865, 13.202], [-3.562, -6.864, 13.198], [-1.832, -2.51, 13.131], [-1.834, -7.509, 13.186], [-1.833, -4.344, 13.218], [-1.826, -9.352, 13.19], [-4.35, -12.284, 15.223], [-6.789, -14.059, 15.503], [-4.108, -15.146, 16.323], [-6.898, -17.025, 16.202], [-4.225, -17.862, 15.139], [-6.312, -10.085, 15.134], [-9.368, -11.547, 18.068], [-6.689, -12.913, 19.006], [-9.351, -14.662, 19.135], [-6.634, -16.574, 19.081], [-9.396, -18.467, 19.098], [-6.744, -9.79, 18.074], [-10.202, -9.956, 21.732], [-7.515, -11.614, 21.732], [-10.202, -13.272, 21.732], [-7.515, -14.929, 21.732], [-10.202, -16.587, 21.732], [-7.515, -18.244, 21.732], [-5.636, -11.775, 24.431], [-8.324, -13.433, 24.431], [-5.636, -15.09, 24.431], [-8.324, -16.748, 24.431], [-5.636, -18.405, 24.431], [-8.324, -10.118, 24.431]]}, "structure_relaxed_by_DFT": {"cell_angstrom": [[-5.374, 0.0, 0.0], [0.0, -9.945, 0.0], [0.0, 0.0, 29.931]], "elements": ["Al", "Al", "Al", "Al", "N", "N", "N", "N", "Al", "Al", "N", "N", "Al", "Al", "N", "N", "Al", "Al", "N", "N", "Al", "Al", "N", "N", "Al", "Al", "Al", "Al", "N", "N", "N", "N", "Al", "Al", "Al", "Al", "N", "N", "N", "N", "Al", "Al", "N", "N", "Al", "Al", "N", "N", "In", "In", "In", "In", "In", "In", "In", "In", "In", "In", "In", "In", "In", "In", "In", "In", "In", "In", "In", "In", "In", "In", "In", "In"], "positions_angstrom": [[-0.736, -5.057, 5.665], [-0.736, -0.084, 5.665], [-4.64, -2.571, 5.665], [-4.64, -7.544, 5.665], [-0.895, -1.849, 5.5], [-0.895, -6.821, 5.5], [-4.481, -4.335, 5.5], [-4.481, -9.308, 5.5], [-3.575, -4.956, 6.987], [-3.575, -9.928, 6.987], [-3.582, -1.881, 7.018], [-3.582, -6.853, 7.018], [-1.8, -2.469, 6.987], [-1.8, -7.442, 6.987], [-1.794, -4.367, 7.019], [-1.794, -9.339, 7.019], [-0.896, -4.969, 8.59], [-0.896, -9.942, 8.59], [-0.896, -1.894, 8.59], [-0.896, -6.867, 8.59], [-4.479, -2.483, 8.59], [-4.479, -7.456, 8.59], [-4.479, -4.38, 8.59], [-4.479, -9.353, 8.59], [-3.583, -4.966, 10.142], [-3.58, -9.947, 10.125], [-1.793, -2.494, 10.123], [-1.794, -7.448, 10.137], [-3.583, -1.902, 10.14], [-3.582, -6.86, 10.127], [-1.787, -4.387, 10.141], [-1.796, -9.347, 10.125], [-0.894, -4.966, 11.727], [-0.891, -9.942, 11.671], [-4.486, -2.489, 11.711], [-4.477, -7.452, 11.686], [-0.884, -1.881, 11.669], [-0.883, -6.86, 11.703], [-4.485, -4.38, 11.72], [-4.495, -9.34, 11.664], [-3.522, -5.037, 13.2], [-3.565, 0.009, 13.161], [-3.582, -1.829, 13.2], [-3.544, -6.877, 13.177], [-1.867, -2.482, 13.121], [-1.81, -7.505, 13.193], [-1.836, -4.31, 13.187], [-1.809, -9.356, 13.174], [-4.14, -12.026, 15.426], [-6.758, -13.824, 15.548], [-4.124, -15.055, 16.068], [-6.759, -16.829, 15.984], [-4.117, -17.95, 15.24], [-6.48, -10.07, 15.241], [-9.408, -11.497, 18.525], [-6.716, -13.078, 18.694], [-9.406, -14.761, 18.882], [-6.74, -16.533, 18.837], [-9.416, -18.24, 18.655], [-6.734, -9.879, 18.261], [-10.346, -9.945, 21.433], [-7.659, -11.603, 21.433], [-10.346, -13.26, 21.433], [-7.659, -14.918, 21.433], [-10.346, -16.576, 21.433], [-7.659, -18.233, 21.433], [-5.78, -11.764, 24.132], [-8.468, -13.421, 24.132], [-5.78, -15.079, 24.132], [-8.468, -16.736, 24.132], [-5.78, -18.394, 24.132], [-8.468, -10.106, 24.132]]}, "work_of_adhesion_is_capped": "The calculated work to part is larger than the metal's own work of cohesion, so the work of adhesion is the latter. The work to part is the interface's, and a margin of under about 0.1 J/m² doesn't settle which would break first.", "run_times": ["search of a film's placings with PET-MAD (72 atoms): 69 s on 16 vCPUs (AMD EPYC).", "r²SCAN+rVV10 relaxation of a slab, 5 runs (24 to 72 atoms): 33 to 206 s each on 16 vCPUs (AMD EPYC, Intel Xeon).", "r²SCAN+rVV10 levels of a slab (72 atoms): 37 s on 16 vCPUs (AMD EPYC)."]}